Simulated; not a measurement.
{"material": "amorphous Al₃₁Ti₂₄B₂₃Si₂₂ oxide", "nominal_atomic_percent": {"Al": 11.36, "B": 8.42, "O": 63.37, "Si": 8.06, "Ti": 8.79}, "how_its_cells_were_made": "The learned potential PET-MAD-S 1.6 cooled 6 melts of about 100 atoms (starting temperature 3600 to 4200 K) at 99 to 120 K/ps, with its pressure corrected to DFT's, to 45% of their starting temperature, and then to 300 K in a few ps. VASP, in r²SCAN+rVV10 without spin, then relaxed each glass's atoms and volume at 0 K. Springs kept the hot anions from pairing. So fast a quench leaves more disorder than a real glass has, and the composition may really crystallise or unmix.", "cell": "Number 2 of 6. One cell's values scatter about the glass's.", "atoms_in_the_cell": {"Al": 12, "B": 8, "O": 64, "Si": 8, "Ti": 9}, "structure": {"method": "A learned potential's quench, last relaxed in r²SCAN+rVV10 by our DFT code.", "cubic_cell_side_angstrom": 10.888, "positions_angstrom": {"Al": [[1.69, 6.15, 6.86], [7.79, 1.96, 0.55], [8.37, 1.14, 8.28], [9.43, 4.06, 2.49], [8.58, 10.41, 10.71], [9.83, 3.1, 10.32], [3.01, 1.92, 7.68], [5.74, 7.56, 5.1], [7.92, 6.16, 3.67], [9.57, 6.7, 6.54], [5.87, 4.91, 5.84], [7.46, 9.58, 2.23]], "B": [[2.52, 6.44, 9.8], [2.97, 7.82, 0.89], [6.99, 6.95, 7.68], [1.26, 10.6, 8.49], [7.87, 3.26, 4.77], [1.13, 4.52, 3.42], [5.72, 1.27, 7.95], [3.15, 4.51, 4.91]], "O": [[2.75, 2.7, 1.16], [4.49, 4.07, 4.92], [8.63, 10.86, 6.64], [5.81, 0.04, 7.41], [7.06, 4.73, 9.59], [2.37, 4.07, 3.86], [2.25, 3.2, 8.59], [6.25, 6.05, 4.34], [8.15, 4.05, 3.69], [4.11, 7.78, 4.58], [7.79, 7.78, 2.74], [2.27, 7.87, 6.38], [4.57, 1.81, 8.48], [0.87, 5.86, 3.56], [5.24, 4.37, 7.54], [4.39, 8.74, 7.93], [4.07, 0.68, 1.18], [3.21, 7.38, 10.49], [0.22, 3.72, 2.84], [4.19, 3.84, 10.35], [1.66, 0.39, 9.71], [1.78, 9.26, 8.53], [2.92, 1.28, 3.52], [0.07, 5.87, 7.04], [1.93, 0.55, 7.41], [8.99, 3.16, 1.05], [0.05, 10.66, 5.69], [8.72, 1.82, 9.9], [10.7, 10.52, 8.24], [8.23, 6.21, 7.84], [1.35, 0.52, 1.48], [6.23, 2.44, 10.87], [2.52, 6.72, 8.42], [5.72, 9.63, 2.1], [9.75, 8.4, 6.83], [7.74, 10.5, 9.14], [6.81, 2.08, 8.1], [8.88, 6.4, 5.05], [6.83, 7.95, 8.55], [5.12, 2.83, 2.63], [6.48, 9.08, 5.47], [2.84, 10.09, 5.16], [1.86, 5.37, 10.3], [9.62, 2.16, 7.44], [0.53, 2.45, 10.67], [8.28, 8.96, 0.72], [6.12, 6.61, 6.69], [2.34, 7.0, 1.75], [5.73, 1.09, 4.77], [3.3, 1.96, 5.94], [1.52, 8.31, 3.88], [8.94, 5.7, 2.19], [10.74, 7.74, 1.85], [7.96, 10.4, 3.74], [8.76, 6.65, 10.48], [9.71, 4.51, 9.38], [10.23, 10.81, 0.04], [2.76, 5.23, 5.95], [7.72, 0.38, 1.16], [8.5, 2.02, 4.8], [5.24, 9.92, 10.34], [3.35, 9.09, 1.2], [0.66, 2.13, 5.19], [7.05, 3.65, 5.74]], "Si": [[2.75, 8.53, 4.89], [0.65, 0.76, 0.01], [2.87, 8.34, 7.9], [4.68, 9.99, 0.97], [8.48, 5.52, 9.39], [10.05, 9.93, 6.88], [1.09, 7.24, 2.76], [2.66, 1.26, 1.94]], "Ti": [[7.13, 10.7, 5.21], [4.46, 2.19, 4.36], [4.74, 2.64, 0.94], [9.03, 7.34, 1.29], [5.71, 3.63, 9.01], [2.27, 3.6, 10.27], [9.94, 1.56, 5.83], [1.85, 0.74, 5.45], [5.96, 9.55, 8.71]]}}, "density": {"method": "The volume that VASP's r²SCAN+rVV10 gave after the learned potential's quench.", "known_error": "It was 4% from the measured density (root mean square) in 45 oxide glasses and dense films.", "g_per_cm3": 2.69}, "thermal_conductivity": {"method": "Calculated by the harmonic theory of Allen and Feldman, in r²SCAN+rVV10 without spin, by our plane-wave PAW DFT code. That relaxed the cell's atoms again at its volume, to 0.003 eV/Å, and found its force constants by perturbation theory, at 500 eV and Γ. They were interpolated to 4×4×4 wavevectors, with the long-ranged forces of the Born charges. A mode's diffusivity sums its couplings to the others by the heat flux, and we gave that sum's delta function a Gaussian's standard deviation of 1.5 meV, which is four spacings of the lower half of the modes. The modes have Bose–Einstein statistics, and the structure is frozen at every temperature. Anharmonicity, the long free paths of sound waves, any electrons' heat and a film's interfaces are left out.", "known_error": "It usually reads low, and it failed its check on films. For about 55 bulk oxide glasses at room temperature, it gave a median 0.8 of the measured value, and 0.65 to 1.1 for eight in ten. About a quarter of those were measured as diffusivities, which we multiplied by our own heat capacities. For 19 oxide and nitride films the median was 0.8 too, but that range was 0.5 to 1.6, and it predicted the changes between one laboratory's films no better than assuming none. In–Zn and In–Ga–Zn oxides read 0.45 to 0.75, and no oxide of Hf or Zr could be checked. Other temperatures are nearly unchecked, and the cold values can be much lower still, as Si₃N₄'s was at 100 K.", "at_300_k_w_per_m_k": 0.911, "along_x_y_and_z_at_300_k_w_per_m_k": [0.942, 0.891, 0.9], "by_temperature_w_per_m_k": {"100 K": 0.447, "150 K": 0.627, "200 K": 0.753, "250 K": 0.844, "300 K": 0.911, "400 K": 1.0, "500 K": 1.05, "600 K": 1.09}}, "dielectric_response": {"method": "Perturbation theory in r²SCAN+rVV10 by our DFT code, on a shifted 2×2×2 mesh, with the ions' part from the harmonic modes at Γ. One soft mode can dominate that part in a cell.", "known_error": "These weren't themselves checked against measurements. In 356 oxide cells both constants were a median 2% above those of a method in VASP, whose static constant erred by about 25% against measured oxides. That one was 1.6 to 1.8 times too high for five of nine films with much La or Zr, and only 0.4 to 0.6 of the four highest measured constants, those of Nb₂O₅, SrTa₂O₆, LaLuO₃ and a bismuth borate.", "electronic_dielectric_constant": 2.9, "static_dielectric_constant": 7.48, "mean_born_charges_e": {"Al": 2.88, "B": 2.36, "O": -1.84, "Si": 3.44, "Ti": 4.12}}, "run_times": ["r²SCAN+rVV10 relaxation, perturbation theory with a field and Allen–Feldman sums in our DFT code (101 atoms): 389 s on 16 vCPUs (AMD EPYC)."]}